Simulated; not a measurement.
{"formula": "Ba4Ga2O7", "space_group": "P2_1/c", "property": "point defect", "of": {"defect": "interstitial O"}, "method": {"name": "DD-RSH-CAM supercell at one k-point, with the atoms held where r²SCAN left them after a search in PBEsol, and corrected for its size", "program": "VASP 6.6.1, with our DFT code for the band gap and the permittivities, and pydefect 0.10.1 for the correction"}, "notes": ["Only its likeliest places were calculated, so a lower one may have been missed.", "The remaining notes are on the crystal's structure and ground state.", "The gap in r²SCAN is typically 20 to 30% too narrow, by our tests."], "caution": "Some of these results are doubtful; see the notes after them.", "values": {"stable_charges": null, "transition_levels": null}, "structure": {"cell": {"a": 17.72, "b": 10.683, "c": 7.293, "beta": 98.77}, "sites": [["Ba", "4e", 0.0773, 0.0841, 0.6754], ["Ba", "4e", 0.0964, 0.7144, 0.5066], ["Ba", "4e", 0.2452, 0.2142, 0.9566], ["Ba", "4e", 0.2503, 0.5452, 0.7945], ["Ba", "4e", 0.4043, 0.7365, 0.5486], ["Ba", "4e", 0.4194, 0.1044, 0.6696], ["Ga", "4e", 0.0661, 0.0737, 0.2036], ["Ga", "4e", 0.2652, 0.5599, 0.299], ["Ga", "4e", 0.4106, 0.071, 0.187], ["O", "2a", 0, 0, 0], ["O", "4e", 0.0064, 0.6559, 0.1816], ["O", "4e", 0.1001, 0.5682, 0.8381], ["O", "4e", 0.1418, 0.1848, 0.1793], ["O", "4e", 0.1827, 0.5344, 0.4186], ["O", "4e", 0.2609, 0.0613, 0.6176], ["O", "4e", 0.2842, 0.7196, 0.2319], ["O", "4e", 0.3445, 0.1773, 0.2837], ["O", "4e", 0.3524, 0.0023, 0.9682], ["O", "4e", 0.4254, 0.5638, 0.8481], ["O", "4e", 0.4946, 0.1603, 0.1497]], "relaxed_in": "r²SCAN", "starting_structure": "a measured one from the Crystallography Open Database"}, "ground_state": {"method": "r²SCAN", "program": "our DFT code", "energy_above_hull_meV_per_atom": 0, "magnetic_order": "none"}, "notes_on_the_results": {"notes": ["Charges from +2 to −2 were calculated, in a supercell of 156 atoms whose images lie 12.9 Å apart. There, at one mean-value k-point, away from Γ, VASP relaxed 16 defect structures with PBEsol, and then, with r²SCAN, the best at each charge that the defect held. A relaxation stops, often at its first step in the second functional, once it is predicted to gain under 4 meV more in the first or 8 meV in the second, and that gain is counted. One that runs out of steps may have up to 50 meV left. The size correction (after Kumagai and Oba) uses a static permittivity taken as 22 to 23 by axis. In our DFT code's perturbation theory with r²SCAN a polar vibration is too near zero in frequency to fix the permittivity, and that vibration is taken as real and very soft.", "VASP then ran DD-RSH-CAM on five of the defect's structures and on the perfect cell, with the atoms held. Those are the states that were stable in r²SCAN or might become so, and the hybrid hasn't tested any other charge. The valence-band top is the perfect cell's highest level, moved by r²SCAN's step from its k-point to the true top, and the gap of 6.6 eV is DD-RSH-CAM's by our DFT code. DD-RSH-CAM's share of exact exchange falls from 100% at short range to 27% at long range, which is the inverse of the crystal's electronic permittivity, and is half way between at 0.4 Å.", "Its levels in DD-RSH-CAM aren't settled, since not every run finished soundly.", "Counting from the valence-band top, the study from r²SCAN's energies, in HSE06's gap of 5.0 eV, has (+2/+1) at 0.38 eV; (+1/0) at 0.87 eV; (0/−2) at 2.00 eV. That puts (+2/+1) 4.66 eV, (+1/0) 4.17 eV and (0/−2) 3.05 eV below HSE06's conduction-band bottom. Not all of that study's levels are settled.", "These further numbers aren't settled. By DD-RSH-CAM's own states, at +1, 0, −1 and −2, (+1/0) lies 1.37 eV above the valence-band top, (0/−1) lies 3.22 eV below the conduction-band bottom and (−1/−2) lies 3.15 eV below the conduction-band bottom."], "on_the_method": {"known_error": "This sort of defect wasn't checked systematically, but donors' levels deeper than 0.1 eV were 0.4 eV from measured ones on average, and anion vacancies' 0.2 eV."}}, "run_times": {"this_property": ["Our DFT code, r²SCAN DFPT permittivity and Born charges with their ground state (78 atoms, 12 k-points, further k-points of its own for the field's response): 2.6 min on 16 vCPUs (Intel Xeon).", "Our DFT code, RPA@r²SCAN dielectric matrix at one q-point with its ground state (78 atoms, 2 k-points, 5,693 empty bands, 100 eV screening cutoff): 30 min on 16 vCPUs (AMD EPYC).", "Our DFT code, DD-RSH-CAM single point (78 atoms, 4 k-points): 13 min on 32 vCPUs (AMD EPYC).", "Our DFT code, DD-RSH-CAM's screened stand-in single point with band energies (78 atoms, 4 k-points, bands at 1 k-point): 16 min on 32 vCPUs (AMD EPYC).", "Our DFT code, r²SCAN single point (78 atoms, 12 k-points): 63 s on 4 vCPUs (Intel Xeon 6975P-C).", "Our DFT code, HSE06 single point with band energies (78 atoms, 4 k-points, bands at 1 k-point): 11 min on 32 vCPUs (AMD EPYC).", "Our DFT code, r²SCAN single point with band energies (78 atoms, 16 k-points, bands at 4 k-points): 1.9 min on 16 vCPUs (Intel Xeon).", "Our DFT code, r²SCAN DFPT Γ-point phonons, permittivity and Born charges with their ground state (78 atoms, 12 k-points, further k-points of its own for the field's response): 18 min on 16 vCPUs (AMD EPYC).", "pydefect, finite-size charge corrections, 19 runs: 2 to 3 s each on 4 vCPUs, summing to 52 s.", "Its runs, timed or not, include those on the perfect crystal, and the semilocal search for the defect's structures."]}}